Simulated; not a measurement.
{"formula": "LiF", "space_group": "Fm-3m", "property": "sound speeds, the Debye temperature, and rough estimates of the thermal conductivity", "method": {"name": "Christoffel's equation for sound, starting from the crystal as relaxed in r²SCAN", "program": "VASP 6.6.1", "run_in": "r²SCAN", "by_quantity": ["Debye temperature, longitudinal speed of sound, transverse speed of sound: r²SCAN, from the elastic constants"], "in_general": "The elastic constants, from strained cells in the ground state's own method, give the speeds and the Debye temperature. Cahill's model gives the conductivity of a glass, and Slack's formula a rough one for the crystal, with no scattering calculated and the anharmonicity guessed from Poisson's ratio. In our test on 51 measured crystals, with r²SCAN's elastic constants, Slack's was typically off by a factor of 2.6, either way. The ground state's own program gives the stresses. Our own scripts fit the elastic constants to them, and apply the published formulas.", "as_run": ["VASP left the PAW compensation charge out of the functional (LNOAUGXC), except in each run's rough start in PBEsol.", "The strained cells have a finer grid for the orbitals than the relaxation had (PREC = Accurate)."]}, "structure": {"cell": {"a": 3.99}, "sites": [["Li", "4a", 0, 0, 0], ["F", "4b", 0.5, 0.5, 0.5]], "relaxed_in": "r²SCAN", "starting_structure": "a measured one from the Crystallography Open Database"}, "values": {"longitudinal_sound_speed_of_a_polycrystal_in_km/s": 7.56, "shear_sound_speed_of_a_polycrystal_in_km/s": 4.62, "Debye_mean_of_the_sound_speeds_in_km/s": 5.08, "highest_sound_speed_in_any_direction_in_km/s": 7.86, "lowest_sound_speed_in_any_direction_in_km/s": 4.12, "acoustic_impedance_of_a_polycrystal_in_MRayl": 20.5, "Debye_temperature_from_the_elastic_constants_in_K": 759, "least_lattice_thermal_conductivity_at_300_K_by_Cahill's_model_in_W/(m_K)": 1.69, "lattice_thermal_conductivity_at_300_K_by_Slack's_formula_in_W/(m_K)": 46.5}, "notes_on_the_results": {"notes": ["Sound, from the elastic constants by VASP's r²SCAN: in a polycrystal 7.56 km/s lengthwise and 4.62 in shear, from a bulk modulus of 78.0 GPa, a shear modulus of 57.9 GPa and a density of 2.71 g/cm³. Its acoustic impedance is 20.5 MRayl.", "The three waves' speeds in km/s are 7.17, 4.98 and 4.98 along a. Over all directions they range from 4.12 to 7.86.", "Debye temperature: 759 K, from a mean speed of 5.08 km/s, which is over the single crystal's directions and weights the slowest waves most.", "Cahill's model gives 1.69 W/(m K) at 300 K for the conductivity that its lattice would have as a glass, which is roughly the least that it could have.", "Slack's formula gives 46 W/(m K) at 300 K, for 2 atoms in the primitive cell and a Grüneisen parameter of 1.30, which is only guessed from Poisson's ratio, 0.20. No scattering of phonons was calculated.", "VASP left the PAW compensation charge out of the functional (LNOAUGXC), except in each run's rough start in PBEsol. The crystal was first relaxed again with that setting, which changed its volume by under 0.1%. This calculation doesn't test the error that LNOAUGXC itself brings.", "The strained cells have a finer grid for the orbitals than the relaxation had (PREC = Accurate).", "Each strained cell's stress is from a further run on its relaxed atoms, which was restarted until that stress changed by under 0.004 GPa."]}, "run_times": {"this_calculation": ["VASP, r²SCAN single point for the elastic constants, 4 runs (2 atoms): from 19 s (7×7×7 k-mesh, light settings) to 3.3 min (10×10×10 k-mesh, restarted until its stress was steady) on 4 vCPUs, summing to 7.0 min.", "The learned potential PET-OMat, finite-difference Hessian to precondition DFT's relaxation for the elastic constants (2 atoms): 14 s on 4 vCPUs (AMD EPYC).", "VASP, r²SCAN relaxation for the elastic constants (2 atoms, 7×7×7 k-mesh, 1 step): 24 s on 4 vCPUs (AMD EPYC).", "The learned potential PET-OMat, finite-difference Hessian to precondition DFT's relaxation, 2 runs (2 atoms): 1 s each on 4 vCPUs (AMD EPYC).", "VASP, r²SCAN relaxation in a fixed cell for the elastic constants, 2 runs (2 atoms, 10×10×10 k-mesh, 1 step): 94 s to 1.7 min each on 4 vCPUs (AMD EPYC).", "Together these used 44 vCPU-minutes."]}}